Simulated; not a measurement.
{"formula": "Rb2NaUI6", "space_group": "P2_1/c", "property": "relaxed structure and formation energy", "method": {"name": "r²SCAN+U (U = 1 eV on uranium)", "program": "dft", "known_error": "On oxides and halides of Ce and uranium in our tests, it missed measured formation enthalpies by 0.04 eV per atom on average."}, "notes": ["A learned potential took the relaxation's first steps, and DFT finished it. No distortion of lower symmetry was looked for, except any that an order of spins or orbitals brings, so the crystal may be unstable against one.", "The values with spin–orbit coupling rest on a further run, with no atom moved and the spins started along c. All the others leave it out.", "The hull is built from a list of measured and predicted phases of these elements, in the same method. Most of those were relaxed by a learned potential and then loosely by DFT, which in a few left the potential's cell as it was.", "The energies of the metals with a U, and of O₂, F₂ and Cl₂, each have a shift that is fitted to measured formation enthalpies.", "A label such as I1 counts that element's sites, in the structure's order.", "The formation energy is relative to bcc Rb, bcc Na, uranium's fitted energy and solid I₂.", "Our list of phases has no other structure of this formula, so none was compared.", "The moments on uranium are the spins alone, without the orbital moment, which opposes the spin and is usually as large or larger. The real moments on uranium, and their order, may be quite different, or they may vanish.", "Uranium has no stable isotope, so this crystal is radioactive.", "The formation energy isn't corrected for spin–orbit coupling.", "In our tests on UO₂, CeO₂ and CeF₃, the gap in r²SCAN+U was about 1 to 3 eV too narrow (against the measured gaps in Chen and Kaltsoyannis, J. Phys. Chem. C 126, 11426, 2022; Lukens et al., Chemical Science, 2023; and Itoh et al., Journal of Luminescence, 2009).", "With spin–orbit coupling a gap in r²SCAN+U is usually too narrow, so it needn't be nearer the real one than the gap without.", "r²SCAN+U can choose the wrong magnetic order, or give one to a crystal that really has none."], "caution": "Some of these results are doubtful; see the notes after them.", "values": {"formation_energy_eV_per_atom": -1.528, "energy_above_hull_meV_per_atom": 8, "band_gap_eV": 2.55, "gap_is_direct": false, "least_direct_gap_eV": 2.56, "density_g_per_cm3": 4.39, "volume_Å3_per_atom": 45.15, "magnetic_order": "ferromagnetic", "kind_of_order_is_decided_in_this_method": false, "net_moment_μB_per_formula_unit": 3.0, "band_gap_with_spin_orbit_eV": 2.25, "dimensions_of_bonding": 3, "is_polar": false, "nearest_neighbours_Å": {"U–I": 3.14, "Na–I": 3.18, "Rb–I": 3.68}, "neighbours": {"Rb": "8 I at 3.68 to 4.21 Å [1 more I at 4.86 Å]", "Na": "6 I (2 at 3.18, 2 at 3.23 and 2 at 3.25 Å) [NaI₆ octahedron]", "U": "6 I (2 at 3.14 and 4 at 3.16 Å) [UI₆ octahedron]", "I1": "1 U at 3.16 Å, 1 Na at 3.25 Å and 3 Rb (1 at 3.70, 1 at 3.89 and 1 at 4.16 Å)", "I2": "1 U at 3.16 Å, 1 Na at 3.23 Å and 3 Rb (1 at 3.74, 1 at 3.90 and 1 at 4.21 Å)", "I3": "1 U at 3.14 Å, 1 Na at 3.18 Å and 2 Rb at 3.68 and 3.70 Å"}, "lowest_mixture_of_other_formulas": [{"formula": "Rb2UI5", "space_group": "Pnma", "share_of_atoms": 0.8, "formation_energy_eV_per_atom": -1.549, "structure_is_from": "the Materials Project"}, {"formula": "NaI", "space_group": "Fm-3m", "share_of_atoms": 0.2, "formation_energy_eV_per_atom": -1.484, "structure_is_from": "the Materials Project"}], "energy_above_that_mixture_meV_per_atom": 8}, "structure": {"cell": {"a": 8.337, "b": 8.93, "c": 14.635, "beta": 124.04}, "sites": [["Rb", "4e", 0.2162, 0.0868, 0.7486], ["Na", "2a", 0, 0, 0], ["U", "2d", 0.5, 0, 0.5], ["I", "4e", 0.1394, 0.1897, 0.4491], ["I", "4e", 0.2663, 0.6987, 0.4499], ["I", "4e", 0.3548, 0.0209, 0.2506]], "relaxed_in": "r²SCAN+U (U = 1 eV on uranium)", "before_relaxation": {"source": "a calculated one from the Alexandria database", "space_group": "P2_1/c", "cell": {"a": 8.495, "b": 8.948, "c": 14.828, "beta": 124.52}, "sites": [["Rb", "4e", 0.221, 0.0782, 0.7481], ["Na", "2a", 0, 0, 0], ["U", "2d", 0.5, 0, 0.5], ["I", "4e", 0.1503, 0.1938, 0.4496], ["I", "4e", 0.2614, 0.7055, 0.4499], ["I", "4e", 0.3541, 0.0224, 0.2533]]}}, "notes_on_the_results": {"notes": ["Through its 6 I, Na shares corners with 6 U. Through its 6 I, U shares corners with 6 Na. That count leaves out Rb.", "The magnetic order is undecided, since the lowest states are too close to rank with confidence. The spins lie 8.3 Å or more apart and hardly couple, so they would be paramagnetic at all but the lowest temperatures.", "Occupations of the f shells' natural orbitals, out of 1 for each spin, with U = 1 eV on uranium: U, majority 1.00 × 3, 0.04 × 3, 0.00 and minority 0.03 × 3, 0.01 × 3, 0.00. These 5f orbitals are found without spin–orbit coupling, which would mix them, so the real states are combinations of them.", "The electrons with a U may settle in several states, and this is the lowest that a search found in this cell.", "The band gap is indirect, from the zone-boundary point k = (0.5, 0, 0) to Γ. Both edges of the gap belong to the majority spin. The least direct gap within one spin lies at Γ. Here k is in the reciprocal axes of the conventional cell.", "Its band edges weren't searched for again with spin–orbit coupling, so its gap with that may be too wide."]}, "run_times": {"relaxation_and_ground_state": ["The learned potential PET-OMat, first guess at the structure, which DFT may not use (20 atoms): 10 s on 4 vCPUs (Intel Xeon).", "r²SCAN+U single point, with its SCF unconverged (20 atoms, 12 k-points, spin-polarised): 12 min on 4 vCPUs (Intel Xeon).", "r²SCAN+U single point, 7 runs (spin-polarised): from 21 s (20 atoms, 18 k-points, light settings) to 6.3 min (20 atoms, 12 k-points) on 16 vCPUs, summing to 11 min.", "r²SCAN+U single point, 5 runs (20 atoms): from 81 s (8 k-points, spin-polarised, light settings) to 8.3 min (8 k-points, light settings) on 4 vCPUs (Intel Xeon), summing to 17 min.", "r²SCAN+U search for the lowest filling of the orbitals, 2 runs (20 atoms, 4 k-points, spin-polarised, light settings): 89 s to 14 min each on 4 vCPUs (Intel Xeon).", "r²SCAN+U relaxation, 5 runs (spin-polarised): from 3.5 min (20 atoms, 72 k-points, 2 steps) to 25 min (40 atoms, 36 k-points, 2 steps) on 16 vCPUs, summing to 58 min.", "r²SCAN+U single point with band energies, 4 runs (20 atoms, spin-polarised): from 1.7 min (8 k-points, bands at 17 k-points) to 15 min (72 k-points, bands at 83 k-points) on 16 vCPUs (Intel Xeon), summing to 27 min.", "r²SCAN+U+SOC single point with band energies (20 atoms, 8 k-points, bands at 17 k-points): 16 min on 16 vCPUs (Intel Xeon).", "Together these used 33 vCPU-hours."]}}